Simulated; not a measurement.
{"formula": "Rb12PaO7", "space_group": "R-3", "property": "band gap", "method": {"name": "HSE06, without phonons or spin–orbit coupling", "program": "dft", "known_error": "In our tests HSE06 left no gap in two magnets that are measured to have one of about 1 eV or more."}, "notes": ["The calculation keeps the crystal's symmetry, so it could miss a gap that needs orbitals or charges to order, or atoms to pair.", "The remaining notes are on the crystal's structure and ground state.", "Few compounds of Pa have been made, so a missing competing phase is likelier than usual.", "DFT can miss strong correlation in the 5f bands of protactinium, so the real states at the Fermi level may be quite different.", "Without a U, r²SCAN+rVV10 can turn an insulating oxide or halide with moments into a metal.", "r²SCAN+rVV10 can give a metal moments that are too large, or that the real one lacks, and can choose the wrong order."], "caution": "Some of these results are doubtful; see the notes after them.", "structure": {"cell": {"a": 15.892, "c": 10.046}, "sites": [["Rb", "18f", 0.0419, 0.1439, 0.3226], ["Rb", "18f", 0.0757, 0.8096, 0.0049], ["Pa", "3a", 0, 0, 0], ["O", "3b", 0, 0, 0.5], ["O", "18f", 0.0362, 0.1291, 0.8762]], "relaxed_in": "r²SCAN+rVV10", "starting_structure": "a calculated one from the Alexandria database"}, "values": {"band_gap_eV": 0.0}, "ground_state": {"method": "r²SCAN+rVV10", "program": "dft", "energy_above_hull_meV_per_atom": 33, "band_gap_eV": 0.0, "band_gap_with_spin_orbit_eV": 0.0, "magnetic_order": "ferromagnetic", "kind_of_order_is_decided_in_this_method": false}, "notes_on_the_results": {"notes": ["Neither spin has a gap at the Fermi level in HSE06.", "HSE06's run for the gap ends with other moments than the ground state's: the net moment per formula unit goes from 1.74 to 0.43 μB.", "The remaining notes are on the crystal's structure and ground state.", "The magnetic order is undecided, since a rougher run with opposed spins, which are slight within the atomic spheres, ended near or below parallel spins and wasn't followed up."]}, "run_times": {"this_property": ["HSE06 single point with band energies (20 atoms, 3×3×3 k-mesh, bands at 7 k-points, spin-polarised): 5.9 min on 32 vCPUs (AMD EPYC).", "PBEsol+U single point, 2 runs (20 atoms, 4 k-points, spin-polarised): 2.1 to 2.7 min each on 4 vCPUs (Intel Xeon).", "HSE06 single point (20 atoms, 3×3×3 k-mesh, spin-polarised): 2.2 min on 32 vCPUs (AMD EPYC).", "Together these used 4.6 vCPU-hours."]}}